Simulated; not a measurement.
{"formula": "ZnSb2O6", "space_group": "P4_2/mnm", "property": "the band gap in LAK, TASK, mTASK or HLE17, semilocal stand-ins for a hybrid", "method": {"name": "a meta-GGA made for gaps, starting from the crystal as relaxed in r²SCAN", "program": "VASP 6.6.1", "settings": {"functional": "mTASK"}, "run_in": "mTASK", "in_general": "Each meta-GGA is self-consistent on the ground state's structure and magnetic order, without spin–orbit coupling. Against measured gaps, our mean signed errors for s–p semiconductors and for insulators over 4.5 eV were: TASK +0.1 and −0.5 eV, mTASK +0.4 and +0.5, LAK −0.2 and −2.4, HLE17 −0.3 and −1.7, and r²SCAN −0.6 and −2.5. All were low for oxides with empty d shells, and TASK averaged −0.7 in oxides and fluorides. VASP gives the levels, and our own scripts find the band edges. Any check in GPAW calls Libxc through a wrapper of our own for LAK and HLE17, and makes some of its PAW files afresh."}, "values": {"band_gap_in_mTASK_in_eV": 2.16, "excess_of_the_least_direct_gap_over_the_band_gap_in_mTASK_in_eV": 0.24}, "structure": {"cell": {"a": 4.682, "c": 9.294}, "sites": [["Zn", "2a", 0, 0, 0], ["Sb", "4e", 0, 0, 0.3322], ["O", "4f", 0.3111, 0.3111, 0], ["O", "8j", 0.3007, 0.3007, 0.3267]], "relaxed_in": "r²SCAN", "starting_structure": "a measured one from the Crystallography Open Database"}, "notes_on_the_results": {"notes": ["Band gap in mTASK, by VASP, on the structure that r²SCAN gave: 2.16 eV, indirect, from a point near k = (0.43, 0, 0) to Γ. The least direct gap is 2.40 eV, at Γ. Here k is in the reciprocal axes of the conventional cell.", "Band gap in r²SCAN itself, by our DFT code in the ground state: 1.65 eV, indirect, from a point near k = (0.43, 0, 0) to Γ."]}, "run_times": {"this_calculation": ["VASP, mTASK ground state and band-edge search (18 atoms, 75 k-points): 4.0 min on 16 vCPUs (AMD EPYC)."]}}